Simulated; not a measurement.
{"formula": "Sc3Ru2Cu", "space_group": "P4/mmm", "property": "optical response and colour of a metal", "method": {"name": "r²SCAN", "program": "dft", "known_error": "In our tests on 21 metals, its reflectance near 633 nm missed the measured one by 4 percentage points in the median, but by 19 to 28 in copper, TiN and AuAl₂, and in an earlier test by 38 in VN."}, "notes": ["The spectrum is that of independent particles, without local fields or spin–orbit coupling. The free electrons' damping isn't calculated, but taken as 0.1 eV. The transitions between bands are smeared by 0.1 eV, and their lifetimes, which would smooth peaks and dips, are left out.", "A reflectance is a flat surface's at normal incidence, and the colour is that of its mirror reflection in daylight. They and ε are means over polarisations. The film is free-standing and has that mean ε, and the sunlight is AM1.5G. The sphere is far smaller than the wavelength, and a value for a range is a mean over photon energy. The dip is the lowest clear local minimum from 390 to 750 nm, and its place is only rough.", "The lowest plasmon is taken as the first energy at which ε₁ rises through zero with an ε₂ under 2, or under 5 if that zero is sharp. The strongest peak of energy loss can lie far higher. Over 8 eV ε₁ often grazes zero, so the plasmon can be many eV wide, and another zero could have counted. Its energy hasn't been tested against measurement."], "structure": {"cell": {"a": 3.239, "c": 9.46}, "sites": [["Sc", "1a", 0, 0, 0], ["Sc", "2g", 0, 0, 0.3254], ["Ru", "2h", 0.5, 0.5, 0.1721], ["Cu", "1d", 0.5, 0.5, 0.5]], "relaxed_in": "r²SCAN", "starting_structure": "a calculated one from the Open Quantum Materials Database"}, "values": {"unscreened_plasma_energy_of_free_electrons_eV": 4.87, "least_unscreened_plasma_energy_over_polarisations_eV": 4.58, "polarisation_of_plasmon_and_onset": "along c", "lowest_plasmon_eV": 11.61, "interband_onset_eV": null, "reflectance_percent": {"450 nm": 46, "550 nm": 46, "633 nm": 45, "650 nm": 46}, "permittivity_at_633_nm": {"ε1": 2.9, "ε2": 13}, "dip_in_reflectance": {"wavelength_nm": 610, "reflectance_percent": 44}, "interband_ε2": {"0.5 eV": 65, "0.75 eV": 36, "1 eV": 22, "1.25 eV": 19, "1.5 eV": 16, "2 eV": 13, "3 eV": 11, "5 eV": 11}, "colour_CIELAB": {"L*": 74, "a*": -3, "b*": -1, "C*": 3}, "sunlight_absorbed_by_an_opaque_piece_percent": 43, "daylight_through_a_10_nm_film_percent": 28, "width_of_hyperbolic_range_eV": 0.0, "absorption_of_a_small_sphere_in_water_um2_per_um3": {"400 to 700 nm": 17, "700 to 1350 nm": 6.8}, "mean_interband_ε2_from_800_to_2500_nm": 28}, "ground_state": {"method": "r²SCAN", "program": "dft", "energy_above_hull_meV_per_atom": 2, "magnetic_order": "none"}, "notes_on_the_results": {"notes": ["The free electrons' plasma energy is 4.87 eV (4.6 across c and 5.4 along c). The plasmon is given for light polarised along c, where the crystal conducts best. That polarisation's ε₁ first rises through zero at 2.02 eV, but with an ε₂ of 8.5 that is too damped to count as a plasmon. The lowest zero that is sharp, or has little loss, is the plasmon at 11.61 eV.", "Up to 8 eV, the mean ε₂ of the transitions between bands has local peaks of 17 at 2.4 eV and 19 at 4.1 eV. For light polarised along c, the ε₂ of the transitions between bands is already over 1 at 0.3 eV, the lowest energy that is looked at, so no onset is given. A clear window, in which it stays under 1 just above the plasmon, is looked for only where the plasmon lies under 5 eV.", "At 633 nm, by axis, ε is 5.0 + 16i across c and −1.3 + 8.2i along c. Depending on the polarisation, it reflects 46% across c and 42% along c, a contrast of 3 points by the unrounded values.", "Between 0.5 and 5 eV, a small sphere of it in water absorbs with its most prominent peak at 2.96 eV, where its cross-section for each volume is 24 μm² per μm³ and ε is 2.4 + 9.0i for the polarisation that absorbs most. By 5 eV that cross-section has risen further, to 50. The sphere's plasmon needs ε₁ near −3.5 and a small ε₂.", "From 1.62 eV to 2.01 eV, ε₁ is negative for one polarisation and positive for another, and that is the widest of several such stretches. But to count as hyperbolic it has to be larger in size than ε₂ in both, and no such range is 0.05 eV wide. Within that stretch it comes nearest at 1.92 eV, where ε is 4.3 + 16i across c and −2.2 + 8.1i along c."]}, "run_times": {"this_property": ["r²SCAN single point with independent-particle optics (6 atoms, 588 k-points, 147-point k-mesh for the optics, 100 bands, k·p interpolation between the k-points): 49 s on 4 vCPUs (AMD EPYC)."]}}